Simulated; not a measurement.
{"formula": "Ni2TiGa", "space_group": "Fm-3m", "property": "Raman spectrum", "method": {"name": "harmonic modes at Γ, from force constants by perturbation theory in r²SCAN", "program": "The DFT code, with our own scripts for the modes and their symmetries", "known_error": "In our tests on 8 metals, half of 23 measured Raman lines were met within 2.1%, but three were 13 to 15% off."}, "notes": ["The lines' areas aren't calculated.", "The k-points can move a metal's low modes far: in our tests a denser mesh raised one by half in one metal, and made a large imaginary one real in another."], "caution": "Some of these results are doubtful; see the notes after them.", "structure": {"cell": {"a": 5.833}, "sites": [["Ni", "8c", 0.25, 0.25, 0.25], ["Ti", "4a", 0, 0, 0], ["Ga", "4b", 0.5, 0.5, 0.5]], "relaxed_in": "r²SCAN", "starting_structure": "a measured one from the Crystallography Open Database"}, "values": {"lines_allowed_by_symmetry": 1, "strongest_line_cm-1": 106, "strongest_line_percent_of_area": null, "strongest_line_efficiency_1e-9_per_cm_per_sr": null, "total_efficiency_1e-9_per_cm_per_sr": null, "lines": [{"frequency_cm-1": 106, "symmetry": "T2g", "kinetic_energy_and_motion": "Ni 100%"}], "optical_modes_by_where_symmetry_allows_them": {"Raman": "T2g", "infrared": "2T1u"}}, "ground_state": {"method": "r²SCAN", "program": "dft", "energy_above_hull_meV_per_atom": 0, "magnetic_order": "none"}, "notes_on_the_results": {"notes": ["In r²SCAN the crystal has no gap, so any laser would be in resonance.", "A separate calculation of its harmonic spectrum, by frozen waves, found no imaginary mode at its own wavevectors."]}, "run_times": {"this_property": ["r²SCAN DFPT Γ-point phonons with their ground state (4 atoms, 16×16×16 k-mesh): 2.5 min on 16 vCPUs (AMD EPYC)."]}}